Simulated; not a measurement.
{"material": "amorphous Si₃₉Sb₁₉Se₃₁Te₁₁", "nominal_atomic_percent": {"Sb": 19.0, "Se": 31.0, "Si": 39.0, "Te": 11.0}, "how_its_cells_were_made": "A learned potential (a NEP) cooled 6 melts of about 100 atoms (starting temperature 1200 K) at 0.7 K/ps, under 0.3 GPa, and another, PET-MAD, annealed them. VASP, in r²SCAN+rVV10 without spin, then relaxed each glass's atoms and volume at 0 K. The melts were cooled under a load, which was chosen to bring six trial glasses near their measured densities. So fast a quench leaves more disorder than a real glass has, and the composition may really crystallise or unmix.", "cell": "Number 1 of 6. One cell's values scatter about the glass's.", "atoms_in_the_cell": {"Sb": 18, "Se": 30, "Si": 38, "Te": 11}, "structure": {"method": "A learned potential's quench, last relaxed in r²SCAN+rVV10 by our DFT code.", "cubic_cell_side_angstrom": 14.249, "positions_angstrom": {"Sb": [[7.43, 2.74, 6.74], [0.71, 0.57, 4.75], [13.52, 5.78, 9.18], [4.59, 2.22, 6.73], [7.76, 0.9, 8.94], [12.24, 13.23, 13.13], [2.27, 5.44, 12.96], [12.68, 3.99, 11.39], [5.2, 14.04, 8.17], [9.2, 4.19, 11.46], [10.02, 8.62, 8.66], [6.87, 5.49, 8.74], [11.92, 9.73, 10.53], [4.28, 7.5, 12.55], [8.37, 4.16, 0.37], [5.92, 12.11, 6.17], [9.02, 12.52, 1.7], [9.83, 13.6, 7.66]], "Se": [[13.04, 0.48, 10.16], [14.22, 4.54, 2.23], [6.42, 13.01, 11.49], [6.6, 4.59, 11.19], [1.37, 2.81, 9.24], [11.05, 7.6, 12.82], [9.96, 13.46, 11.72], [11.69, 11.78, 4.69], [13.77, 8.25, 6.65], [8.81, 8.35, 1.37], [3.18, 9.25, 6.58], [12.82, 11.22, 8.52], [2.26, 0.07, 14.22], [1.76, 13.16, 9.2], [6.23, 10.42, 14.25], [12.11, 7.34, 2.27], [3.65, 5.47, 9.24], [8.68, 9.92, 12.26], [1.69, 9.76, 3.14], [3.23, 11.07, 12.19], [11.24, 1.78, 0.82], [0.72, 8.8, 14.14], [14.06, 11.76, 12.03], [4.02, 2.38, 11.74], [11.82, 4.99, 5.21], [1.54, 4.92, 6.1], [0.11, 13.54, 2.56], [1.56, 9.19, 9.84], [4.2, 6.91, 3.97], [2.33, 13.01, 5.66]], "Si": [[5.1, 12.01, 13.08], [12.2, 12.92, 2.76], [12.43, 5.4, 1.06], [2.69, 4.0, 10.75], [13.93, 8.0, 10.48], [5.49, 6.82, 0.5], [10.65, 3.93, 1.51], [4.42, 13.58, 0.44], [6.44, 1.7, 3.06], [7.21, 9.27, 2.79], [8.95, 6.66, 12.26], [13.9, 12.6, 9.91], [1.55, 8.26, 7.79], [5.11, 8.27, 2.36], [8.42, 8.29, 10.63], [10.24, 4.02, 3.82], [4.27, 13.22, 4.45], [9.42, 11.73, 4.18], [12.67, 5.97, 13.07], [3.57, 9.99, 1.79], [8.23, 13.2, 5.59], [2.93, 9.38, 13.79], [10.13, 1.75, 4.42], [6.84, 3.92, 2.45], [0.36, 7.17, 12.56], [0.64, 6.86, 5.18], [2.05, 1.34, 12.34], [10.56, 0.38, 2.55], [7.81, 6.71, 0.11], [1.69, 5.96, 8.15], [2.47, 8.23, 4.62], [7.95, 1.11, 4.77], [4.51, 1.29, 4.33], [8.43, 11.86, 11.14], [6.66, 11.47, 2.06], [13.25, 6.0, 3.72], [1.06, 0.79, 10.28], [4.42, 12.16, 2.33]], "Te": [[12.17, 11.23, 0.85], [2.44, 2.21, 3.26], [4.69, 4.54, 1.26], [6.41, 0.86, 0.63], [8.55, 9.41, 4.91], [11.37, 1.61, 6.57], [8.05, 5.31, 4.2], [0.13, 2.74, 13.33], [8.34, 11.14, 8.73], [6.3, 8.2, 9.25], [9.76, 5.36, 8.79]]}}, "density": {"method": "The volume that VASP's r²SCAN+rVV10 gave after the learned potential's quench.", "known_error": "It was about 4% under the measured density in 32 chalcogenide glasses and films.", "g_per_cm3": 4.04}, "thermal_conductivity": {"method": "Calculated by the harmonic theory of Allen and Feldman, in r²SCAN+rVV10 without spin, by our plane-wave PAW DFT code. That relaxed the cell's atoms again at its volume, to 0.003 eV/Å, and found its force constants by perturbation theory, at 300 eV and Γ. They were interpolated to 4×4×4 wavevectors, with the long-ranged forces of the Born charges. A mode's diffusivity sums its couplings to the others by the heat flux, and we gave that sum's delta function a Gaussian's standard deviation of 0.5 meV, which is four spacings of the lower half of the modes. The modes have Bose–Einstein statistics, and the structure is frozen at every temperature. Anharmonicity, the long free paths of sound waves, any electrons' heat and a film's interfaces are left out.", "known_error": "It usually reads low, and it failed its check on changes. For about 35 chalcogenide glasses and films at room temperature, it gave a median of about 0.75 of the measured value, and 0.6 to 1.15 for eight in ten. Most bulk selenides read about 0.7, as did Ge₂Sb₂Te₅, the best-measured film, while one laboratory's films and two Te-rich glasses mostly read high. It followed the changes among bulk Ge–Ga–Se glasses, but among like tellurides it did worse than assuming none. Other temperatures are unchecked, and many such glasses soften or crystallise below 600 K.", "at_300_k_w_per_m_k": 0.136, "along_x_y_and_z_at_300_k_w_per_m_k": [0.143, 0.139, 0.127], "by_temperature_w_per_m_k": {"100 K": 0.117, "150 K": 0.127, "200 K": 0.132, "250 K": 0.135, "300 K": 0.136, "400 K": 0.138, "500 K": 0.139, "600 K": 0.14}}, "dielectric_response": {"method": "Perturbation theory in r²SCAN+rVV10 by our DFT code, on one shifted k-point, with the ions' part from the harmonic modes at Γ. One soft mode can dominate that part in a cell.", "known_error": "These weren't checked against measurements, and defect levels in a quenched cell's gap can inflate them. In 99 chalcogenide cells the electronic constant was a median 6% above that of a method in VASP, and the static one 9%. In this cell, the program warned that the k-points may be too few for this response.", "electronic_dielectric_constant": 9.1, "static_dielectric_constant": 12.1, "mean_born_charges_e": {"Sb": 0.76, "Se": -1.51, "Si": 1.25, "Te": -1.46}}, "run_times": ["r²SCAN+rVV10 relaxation, perturbation theory with a field and Allen–Feldman sums in our DFT code (97 atoms): 691 s on 16 vCPUs (AMD EPYC)."]}